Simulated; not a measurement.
{"material": "amorphous Zr₇₂Si₂₈ oxide", "family": "optical oxide films and glasses", "design": {"base": "Zr", "second": "Si", "second_percent": 28, "third": null, "third_percent": 0, "fourth": null, "fourth_percent": 0}, "nominal_atomic_percent": {"O": 66.67, "Si": 9.33, "Zr": 24.0}, "method": "One cell of this glass, which learned potentials quenched from the melt and DFT then relaxed. One cell's values scatter about the glass's. Springs kept the hot anions from pairing. So fast a quench leaves more disorder than a real glass has, and the composition may really crystallise or unmix. VASP then calculated the cells in r²SCAN+rVV10 at one k-point, without spin. A learned potential proposes how the ions follow a strain or a field, and directions in which it slides are pinned. That can leave one cell's modulus a fifth too high. The moduli are Voigt's averages, an upper bound. Neighbours are counted within 1.32 times the cation's usual distance to its three nearest anions, and their means are over the cations. The mean bond length averages each kind of bond's median. The formation energy is from the elements' crystals and molecules, with no correction. The electrons' responses are plain r²SCAN's. The spectrum is of independent electrons on a finer mesh, with the empty bands raised by HSE06's shift. Tauc's line is fitted where α is 30,000 to 200,000 per cm, and no gap is given where it ends well below the cells' lowest transitions. The index is at 633 nm, from ε∞ in a finite field, with that spectrum's dispersion.", "check_against_measurements": {"summary": "Against measurements on dense films and bulk glasses of oxides and oxynitrides, this method's mean error, and its root-mean-square error in a change, were: density 1% low and 5% (45 cases); Young's modulus 18% low and 21% (29 cases); index 1% high and 3% (34 cases); dielectric constant κ 3% low and 37% (76 cases); Tauc gap 13% low and 23% (31 cases, and 1 with no value). Over amorphous materials of all sorts, they were 1% high and 2% for 50 bond lengths, and 1% high and 13% for 53 coordination numbers. No formation energy or thermal conductivity was compared.", "properties": {"density": {"bar": "met", "least_change_taken_as_resolved": "12%"}, "Young's modulus": {"bar": "missed, with an error in a change of 21% (23% among films), against a bar of 11% and 64% for predicting no change", "least_change_taken_as_resolved": "26%"}, "refractive index": {"bar": "missed, with an error in a change of 4.1% among films, against a bar of 3.5% and 19% for predicting no change", "least_change_taken_as_resolved": "7%"}, "dielectric constant κ": {"bar": "missed, with an error in a change of 37% (45% among films), against a bar of 15% and 90% for predicting no change", "least_change_taken_as_resolved": "57%"}, "Tauc gap": {"bar": "missed, with an error in a change of 23%, against a bar of 9% and 39% for predicting no change", "least_change_taken_as_resolved": "26%"}, "mean bond length": {"bar": "missed, with an error in a change of 2.7% among films, against a bar of 2% and 22% for predicting no change", "least_change_taken_as_resolved": "4%"}, "mean coordination number": {"bar": "missed, with an error in a change of 13% (15% among films), against a bar of 10% and 69% for predicting no change", "least_change_taken_as_resolved": "17%"}}}, "known_limit": "In the comparison with measurements, five of nine films with much La or Zr had a calculated κ of 1.6 to 1.8 times the measured one, though two of LaLuO₃ had a third too little. So a rise in κ that comes from adding either may not be real.", "atoms_in_the_cell": {"O": 66, "Si": 9, "Zr": 24}, "density_g_per_cm3": 4.467, "youngs_modulus_gpa": 109.222, "mean_coordination": 5.727, "mean_bond_length_angstrom": 2.041, "formation_energy_ev_per_atom": -3.435, "static_dielectric_constant": 15.338, "refractive_index": 1.978, "tauc_gap_ev": 5.275, "bulk_modulus_gpa": 96.323, "shear_modulus_gpa": 41.656, "electronic_dielectric_constant": 3.795, "hse06_gap_between_levels_at_gamma_ev": 4.871, "failures": [], "structure_from_the_learned_potential": {"cubic_cell_side_angstrom": 10.922, "positions_angstrom": {"O": [[9.607, 2.06, 1.003], [5.061, 2.529, 8.728], [9.259, 0.086, 2.578], [4.822, 0.352, 2.953], [8.028, 5.602, 5.071], [1.711, 3.784, 8.569], [5.631, 8.526, 8.828], [9.933, 6.446, 3.671], [6.701, 9.255, 3.165], [9.348, 5.852, 0.898], [0.049, 7.635, 5.936], [4.248, 5.094, 7.22], [1.029, 9.815, 2.59], [4.582, 0.974, 10.851], [7.254, 6.509, 2.336], [2.467, 5.928, 0.965], [6.186, 6.332, 7.967], [8.219, 2.912, 4.618], [9.478, 10.246, 10.888], [3.376, 8.093, 10.172], [2.162, 0.772, 4.183], [6.01, 7.151, 4.562], [5.867, 8.528, 0.959], [0.478, 4.206, 0.438], [2.72, 3.54, 5.343], [0.111, 7.408, 8.375], [9.079, 9.441, 8.064], [1.073, 7.343, 2.596], [6.742, 10.293, 10.343], [6.844, 3.907, 7.046], [8.536, 7.848, 10.262], [6.82, 0.33, 6.982], [5.089, 4.622, 4.598], [6.9, 0.839, 1.643], [1.087, 9.889, 10.887], [4.902, 10.003, 5.0], [9.032, 4.001, 2.582], [3.509, 8.073, 2.835], [3.357, 9.924, 1.256], [2.628, 1.46, 9.124], [3.745, 2.816, 3.211], [8.806, 6.586, 7.403], [5.092, 2.16, 5.482], [10.861, 2.468, 4.915], [4.496, 10.805, 8.611], [5.082, 5.675, 1.445], [0.037, 5.173, 6.511], [6.574, 3.206, 2.138], [7.055, 4.501, 10.336], [7.183, 0.6, 4.402], [10.613, 10.74, 5.678], [0.279, 1.967, 9.983], [3.741, 8.544, 7.068], [9.043, 8.336, 1.923], [0.084, 7.615, 0.209], [9.102, 8.954, 4.682], [1.06, 1.895, 1.662], [4.273, 5.429, 9.888], [7.073, 8.733, 6.584], [3.929, 3.494, 0.657], [1.052, 9.89, 8.171], [9.049, 1.432, 6.657], [2.29, 6.638, 7.573], [0.683, 1.77, 7.328], [0.681, 4.392, 3.408], [1.919, 9.012, 4.924]], "Si": [[5.987, 10.545, 3.878], [4.243, 3.272, 4.717], [4.202, 1.319, 9.295], [3.825, 5.108, 0.546], [9.43, 7.434, 0.623], [1.294, 2.229, 8.746], [10.603, 1.369, 6.126], [0.093, 2.695, 0.515], [10.385, 6.612, 7.106]], "Zr": [[5.012, 2.037, 1.636], [1.679, 8.561, 6.927], [4.136, 7.037, 8.52], [7.485, 4.839, 1.334], [1.664, 2.53, 3.62], [7.042, 2.129, 6.075], [10.818, 0.048, 1.288], [7.67, 9.93, 1.077], [8.625, 10.238, 6.289], [0.359, 5.609, 1.869], [9.669, 4.442, 4.473], [4.83, 9.692, 10.571], [5.821, 4.344, 8.818], [5.314, 7.385, 2.545], [10.676, 9.145, 9.488], [2.107, 8.321, 0.984], [3.061, 10.071, 3.437], [8.284, 1.895, 2.724], [5.365, 9.794, 7.042], [6.157, 5.638, 5.92], [0.143, 8.482, 4.002], [7.636, 7.895, 8.415], [8.058, 7.409, 3.949], [2.193, 4.75, 6.977]]}}, "structure_relaxed_by_dft": {"cubic_cell_side_angstrom": 10.915, "positions_angstrom": {"O": [[9.548, 2.081, 0.979], [5.142, 2.497, 8.724], [9.314, 0.124, 2.628], [4.822, 0.345, 2.949], [8.033, 5.634, 5.117], [1.663, 3.848, 8.573], [5.577, 8.513, 8.8], [9.92, 6.438, 3.683], [6.699, 9.228, 3.142], [9.351, 5.861, 0.922], [0.007, 7.643, 5.922], [4.222, 5.074, 7.246], [1.041, 9.784, 2.578], [4.601, 0.941, 10.835], [7.277, 6.555, 2.319], [2.487, 5.89, 0.981], [6.157, 6.336, 7.961], [8.207, 2.914, 4.633], [9.473, 10.258, 10.881], [3.339, 8.069, 10.143], [2.164, 0.756, 4.178], [5.99, 7.144, 4.544], [5.851, 8.519, 0.937], [0.471, 4.2, 0.432], [2.721, 3.512, 5.336], [0.15, 7.444, 8.357], [9.066, 9.421, 8.086], [1.066, 7.31, 2.563], [6.75, 10.235, 10.269], [6.829, 3.917, 7.031], [8.457, 7.861, 10.337], [6.813, 0.314, 6.991], [5.08, 4.622, 4.603], [6.915, 0.795, 1.638], [1.104, 9.902, 10.888], [4.902, 9.965, 4.976], [9.056, 4.016, 2.602], [3.498, 8.046, 2.793], [3.362, 9.906, 1.24], [2.659, 1.559, 9.135], [3.745, 2.81, 3.191], [8.798, 6.602, 7.497], [5.093, 2.14, 5.46], [10.858, 2.44, 4.922], [4.458, 10.804, 8.579], [5.111, 5.647, 1.447], [10.91, 5.18, 6.501], [6.597, 3.188, 2.124], [7.066, 4.553, 10.329], [7.19, 0.575, 4.412], [10.645, 10.7, 5.759], [0.273, 1.962, 9.977], [3.697, 8.578, 7.06], [9.117, 8.366, 1.952], [0.08, 7.631, 0.161], [9.085, 8.968, 4.674], [1.019, 1.896, 1.667], [4.278, 5.435, 9.882], [7.066, 8.709, 6.587], [3.969, 3.468, 0.629], [1.082, 9.93, 8.182], [9.047, 1.418, 6.66], [2.279, 6.647, 7.459], [0.7, 1.802, 7.336], [0.694, 4.385, 3.453], [1.908, 8.962, 4.872]], "Si": [[5.994, 10.524, 3.861], [4.241, 3.261, 4.703], [4.223, 1.326, 9.288], [3.843, 5.086, 0.543], [9.44, 7.443, 0.638], [1.296, 2.276, 8.757], [10.611, 1.358, 6.149], [0.055, 2.695, 0.509], [10.362, 6.631, 7.115]], "Zr": [[5.032, 2.01, 1.633], [1.648, 8.597, 6.884], [4.084, 7.019, 8.482], [7.478, 4.856, 1.337], [1.653, 2.518, 3.62], [7.035, 2.117, 6.089], [10.826, 0.04, 1.295], [7.662, 9.896, 1.03], [8.623, 10.217, 6.299], [0.347, 5.565, 1.896], [9.654, 4.448, 4.51], [4.806, 9.663, 10.537], [5.824, 4.351, 8.816], [5.311, 7.367, 2.538], [10.699, 9.18, 9.474], [2.114, 8.285, 0.971], [3.054, 10.047, 3.425], [8.296, 1.891, 2.73], [5.344, 9.784, 7.017], [6.148, 5.642, 5.928], [0.113, 8.446, 3.954], [7.6, 7.918, 8.464], [8.039, 7.419, 3.965], [2.158, 4.742, 6.936]]}}, "run_times": ["melt and quench on the learned potential PET-MAD-S 1.6, 6 runs (99 to 102 atoms): 7,022 to 9,393 s each on 4 vCPUs (AMD EPYC).", "r²SCAN+rVV10 relaxation in VASP, 6 runs (99 to 102 atoms): 268 to 1,523 s each on 16 vCPUs (AMD EPYC, Intel Xeon).", "r²SCAN response to a field in VASP, 4 runs (99 to 102 atoms): 900 to 1,843 s each on 16 vCPUs (AMD EPYC, Intel Xeon).", "r²SCAN+rVV10 force constants in VASP, 4 runs (99 to 102 atoms): 480 to 949 s each on 16 vCPUs (AMD EPYC, Intel Xeon).", "r²SCAN+rVV10 elastic constants in VASP, 5 runs (99 to 102 atoms): 573 to 1,002 s each on 16 vCPUs (AMD EPYC, Intel Xeon).", "HSE06 levels in VASP, 4 runs (99 to 102 atoms): 147 to 242 s each on 16 vCPUs (Intel Xeon).", "r²SCAN optical spectrum in VASP, 4 runs (99 to 102 atoms): 529 to 1,026 s each on 16 vCPUs (AMD EPYC, Intel Xeon).", "r²SCAN+rVV10 elastic constants in VASP, with no result: 1,615 s on 16 vCPUs (AMD EPYC).", "r²SCAN response to a field in VASP (again, by damped steps, as the Born charges had missed their sum rule) (99 atoms): 1,563 s on 16 vCPUs (Intel Xeon)."]}